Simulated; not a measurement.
{"formula": "BaP4Te2", "space_group": "Pnma", "property": "point defect", "of": {"defect": "Se on P's site", "site": ["P", "4c", 0.0967, 0.25, 0.6659]}, "method": {"name": "HSE06 supercell at one k-point, with the atoms held where r²SCAN+rVV10 left them after a search in PBEsol, and corrected for its size", "program": "VASP 6.6.1, with our DFT code for the band gap and the permittivities, and pydefect 0.10.1 for the correction"}, "notes": ["Charges from +1 to −1 were calculated, in a supercell of 56 atoms whose images lie 9.6 Å apart. There, at one mean-value k-point, away from Γ, VASP relaxed 13 defect structures with PBEsol, and then, with r²SCAN+rVV10, the best at each charge that the defect held. A relaxation stops, often at its first step in the second functional, once it is predicted to gain under 4 meV more in the first or 8 meV in the second, and that gain is counted. One that runs out of steps may have up to 50 meV left. The size correction (after Kumagai and Oba) uses a static permittivity of 12.2 to 19.5 by axis. Of three sites it is on the one that is lowest at a charge of +1, by 0.39 and 0.46 eV in PBEsol. Its other charges were started only there, and on another site its levels may differ.", "Only the nearest neighbours are listed, so longer bonds may be left out.", "The remaining notes are on the crystal's structure and ground state.", "The gap in r²SCAN+rVV10 is typically 20 to 30% too narrow, by our tests."], "values": {"host_band_gap_eV": 1.7, "stable_charges": [1, -1], "transition_levels": [{"charges": "+1/-1", "above_valence_band_eV": 1.04, "below_conduction_band_eV": 0.67}]}, "structure": {"cell": {"a": 16.564, "b": 6.498, "c": 7.095}, "sites": [["Ba", "4c", 0.1621, 0.25, 0.1003], ["P", "4c", 0.0967, 0.25, 0.6659], ["P", "4c", 0.3785, 0.25, 0.1206], ["P", "8d", 0.0651, 0.0063, 0.4619], ["Te", "4c", 0.2473, 0.25, 0.5952], ["Te", "4c", 0.4373, 0.25, 0.4404]], "relaxed_in": "r²SCAN+rVV10", "starting_structure": "a measured one from the Crystallography Open Database"}, "ground_state": {"method": "r²SCAN+rVV10", "program": "our DFT code", "energy_above_hull_meV_per_atom": 0, "magnetic_order": "none"}, "notes_on_the_results": {"notes": ["VASP then ran HSE06 on three of the defect's structures and on the perfect cell, with the atoms held. Those are the states that were stable in r²SCAN or might become so, and the hybrid hasn't tested any other charge. The valence-band top is the perfect cell's highest level, moved by r²SCAN's step from its k-point to the true top, and the gap of 1.7 eV is HSE06's by our DFT code. These values leave out spin–orbit coupling, which narrows the ground state's gap by 0.04 eV.", "As the Fermi level rises through the gap, the defect's charge goes from +1 to −1. (+1/−1) lies 1.04 eV above the valence-band top and 0.67 eV below the conduction-band bottom. It takes more than one electron at once (negative U), and there the charge 0 lies 0.12 eV higher.", "Counting from the valence-band top, the study from r²SCAN+rVV10's energies, in the same gap, has (+1/−1) at 0.98 eV.", "At a charge of +1, it has 2 P at 2.31 Å, where P had 2 P at 2.21 Å and 1 Te at 2.54 Å (of which 1 Te is now 3.04 Å away). At a charge of −1, it has 1 P at 2.24 Å, where P had 2 P at 2.21 Å and 1 Te at 2.54 Å (of which 1 P is now 3.20 Å away and 1 Te is now 2.78 Å away), and lies 0.3 Å off the site, and one P atom has moved 0.8 Å away from the defect's site."], "on_the_method": {"known_error": "Twenty donors' levels were 0.13 eV from measured ones on average, but the eight deeper than 0.1 eV were 0.3 off and the worst 1.2."}}, "run_times": {"this_property": ["Our DFT code, r²SCAN single point (28 atoms, 18 k-points): 19 s on 4 vCPUs (AMD EPYC).", "Our DFT code, r²SCAN single point (28 atoms, 60 k-points): 16 s on 16 vCPUs (AMD EPYC).", "Our DFT code, r²SCAN single point with band energies, 3 runs (28 atoms, 18 k-points): from 12 s (bands at 11 k-points) to 20 s (bands at 37 k-points) on 16 vCPUs, summing to 47 s.", "Our DFT code, HSE06 single point with band energies (28 atoms, 18 k-points, bands at 3 k-points): 4.2 min on 32 vCPUs (Intel Xeon).", "Our DFT code, r²SCAN single point with band energies (28 atoms, 24 k-points, bands at 4 k-points): 15 s on 16 vCPUs (Intel Xeon).", "Our DFT code, r²SCAN DFPT Γ-point phonons, permittivity and Born charges with their ground state (28 atoms, 32 k-points, further k-points of its own for the field's response): 5.5 min on 16 vCPUs (Intel Xeon).", "pydefect, finite-size charge corrections, 14 runs: 2 to 4 s each on 4 vCPUs (AMD EPYC), summing to 36 s.", "Its runs, timed or not, include those on the perfect crystal, and the semilocal search for the defect's structures."]}}